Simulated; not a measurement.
{"formula": "Mn2O3", "space_group": "Pbca", "property": "a calculation that gave no result", "of": "relaxed structure and ground state", "method": {"name": "BEEF-vdW", "program": "VASP 6.6.1", "in_general": "The crystal is relaxed with density functional theory in VASP, a plane-wave PAW code, using BEEF-vdW, a nonlocal van der Waals functional that was trained on molecules, solids and surfaces, with spin. DFT starts from a learned potential's guess (PET-MAD or PET-OMat) where that lies near the starting structure, and from the starting structure too where the guess goes far. A few collinear magnetic orders are tried wherever a moment survives, and the relaxation keeps the starting symmetry unless such an order lowers it. All this is at 0 K, for perfectly ordered crystals, without zero-point energy, spin–orbit coupling or a Hubbard U. VASP gives the energies, forces and stresses, and our own optimiser moves the atoms and the cell, with the stress corrected for the finite cutoff."}, "notes": ["Its times may leave out other runs that it had begun."], "structure": {"relaxed_in": null, "starting_structure": "a measured one from the Crystallography Open Database", "before_relaxation": {"space_group": "Pbca", "cell": {"a": 9.405, "b": 9.423, "c": 9.416}, "sites": [["Mn", "4a", 0, 0, 0], ["Mn", "4b", 0, 0, 0.5], ["Mn", "8c", 0.0059, 0.2475, 0.2152], ["Mn", "8c", 0.2147, 0.0013, 0.753], ["Mn", "8c", 0.2456, 0.7149, 0.0046], ["O", "8c", 0.0805, 0.6276, 0.1492], ["O", "8c", 0.0851, 0.1299, 0.8557], ["O", "8c", 0.1241, 0.6469, 0.4196], ["O", "8c", 0.1343, 0.1471, 0.5869], ["O", "8c", 0.1443, 0.5824, 0.8745], ["O", "8c", 0.1503, 0.0847, 0.133]]}}, "notes_on_the_results": {"notes": ["It was stopped before it finished."]}, "run_times": {"this_calculation": ["The learned potential PET-OMat, first guess at the structure, which DFT may not use (80 atoms): 12 s on 4 vCPUs (Intel Xeon).", "VASP, BEEF-vdW single point, 25 runs (80 atoms, spin-polarised): from 23 min (8 k-points, light settings) to 2.5 h (54 k-points) on 32 vCPUs, summing to 22 h.", "The learned potential PET-OMat, finite-difference Hessian to precondition DFT's relaxation, 7 runs (80 atoms): 16 to 40 s each on 4 vCPUs, summing to 3.0 min.", "VASP, BEEF-vdW relaxation, 4 runs (80 atoms, spin-polarised): from 3.6 h (3×3×3 k-mesh, 6 steps) to 9.9 h (36 k-points, 11 steps) on 32 vCPUs, summing to 28 h.", "VASP, BEEF-vdW relaxation, unfinished, 3 runs (80 atoms, 36 k-points, spin-polarised): 10 h each on 32 vCPUs, summing to 30 h.", "VASP, BEEF-vdW single point with band energies, unfinished (80 atoms, 36 k-points, spin-polarised): 10 h on 32 vCPUs (AMD EPYC).", "Together these used 2875 vCPU-hours."]}}